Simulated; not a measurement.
{"formula": "Ag3TaS4", "space_group": "P-43m", "property": "point defect", "of": {"defect": "W on Ta's site"}, "method": {"name": "DD-RSH-CAM supercell at one k-point, with the atoms held where r²SCAN+rVV10 left them after a search in PBEsol, and corrected for its size", "program": "VASP 6.6.1, with our DFT code for the band gap and the permittivities, and pydefect 0.10.1 for the correction", "known_error": "Seventeen donors' levels were 0.19 eV from measured ones on average, but the six deeper than 0.1 eV were 0.4 off and the worst 1.7."}, "notes": ["Charges from +1 to −1 were calculated, in a supercell of 48 atoms whose images lie 10.4 Å apart. There, at one mean-value k-point, away from Γ, VASP relaxed ten defect structures with PBEsol, and then, with r²SCAN+rVV10, the best at each charge that the defect held. A relaxation stops, often at its first step in the second functional, once it is predicted to gain under 4 meV more in the first or 8 meV in the second, and that gain is counted. One that runs out of steps may have up to 50 meV left. The size correction (after Kumagai and Oba) uses a static permittivity of 4.9.", "Where W has a partly filled d or f shell, its levels are less sure, since its structures and spins come from semilocal functionals, and a hybrid too can misplace such a shell.", "Each charge's spin was chosen at a k-point that splits degenerate levels, and in PBEsol unless another came close there, so a higher one may be the true one. Only the nearest neighbours are listed, so longer bonds may be left out.", "Spin–orbit coupling is left out, though it is strong in the 5d shell of W, so any level or spin that involves that shell is less sure.", "The remaining notes are on the crystal's structure and ground state.", "r²SCAN+rVV10 puts Cu's and Ag's filled d levels too high, so such a compound's gap is typically 0.6 to 1.1 eV too narrow, and can close."], "values": {"host_band_gap_eV": 3.72, "stable_charges": [1, 0, -1], "transition_levels": [{"charges": "+1/0", "above_valence_band_eV": 1.46, "below_conduction_band_eV": 2.27}, {"charges": "0/-1", "above_valence_band_eV": 2.8, "below_conduction_band_eV": 0.93}]}, "structure": {"cell": {"a": 6.015}, "sites": [["Ag", "3c", 0, 0.5, 0.5], ["Ta", "1b", 0.5, 0.5, 0.5], ["S", "4e", 0.2762, 0.2762, 0.2762]], "relaxed_in": "r²SCAN+rVV10", "starting_structure": "a calculated one, made by putting other elements into a structure from the Materials Project or the Crystallography Open Database and relaxing it with the learned potential PET-OMat"}, "ground_state": {"method": "r²SCAN+rVV10", "program": "our DFT code", "energy_above_hull_meV_per_atom": 34, "magnetic_order": "none"}, "notes_on_the_results": {"notes": ["VASP then ran DD-RSH-CAM on three of the defect's structures and on the perfect cell, with the atoms held. Those are the states that were stable in r²SCAN or might become so, with any other spin that lay lowest in PBEsol but that neither of the two could hold, and the hybrid hasn't tested any other charge. The valence-band top is the perfect cell's highest level, moved by r²SCAN's step from its k-point to the true top, and the gap of 3.7 eV is DD-RSH-CAM's by our DFT code. These values leave out spin–orbit coupling, which narrows the ground state's gap by 0.05 eV. DD-RSH-CAM's share of exact exchange falls from 100% at short range to 22% at long range, which is the inverse of the crystal's electronic permittivity, and is half way between at 0.4 Å. Where a band edge is made of d levels whose shell isn't full, DD-RSH-CAM's gap can be far too wide: by 1 to 3 eV in the monoxides from MnO to NiO (Liu et al., 2020, J. Phys.: Condens. Matter 32, 015502). In our tests it is 0.7 eV too wide in TiO₂, whose shell is empty, and in LiCoO₂, whose cobalt has no moment, it is 6.5 eV where HSE06 gives 4.2.", "As the Fermi level rises through the gap, the defect's charge goes from +1 to 0, then −1. (+1/0) lies 1.46 eV above the valence-band top and 2.27 eV below the conduction-band bottom. (0/−1) lies 2.80 eV above the valence-band top and 0.93 eV below the conduction-band bottom.", "Counting from the valence-band top, the study from r²SCAN+rVV10's energies, in HSE06's gap of 2.8 eV, has (+1/0) at 1.25 eV; (0/−1) at 2.37 eV. That puts (+1/0) 1.53 eV and (0/−1) 0.41 eV below HSE06's conduction-band bottom.", "At a charge of +1, it has 4 S at 2.28 Å, where Ta had 4 S at 2.33 Å. At a charge of 0, with one unpaired electron and 89% of the atoms' spin on one W, it has 4 S at 2.31 Å, where Ta had 4 S at 2.33 Å. At a charge of −1, with two unpaired electrons and 89% of the atoms' spin on one W, it has 4 S at 2.35 Å, where Ta had 4 S at 2.33 Å."]}, "run_times": {"this_property": ["Our DFT code, r²SCAN DFPT permittivity and Born charges with their ground state (8 atoms, 5×5×5 k-mesh, further k-points of its own for the field's response): 20 s on 4 vCPUs (AMD EPYC).", "Our DFT code, RPA@r²SCAN dielectric matrix at one q-point with its ground state (8 atoms, 4 k-points, 908 empty bands, 150 eV screening cutoff): 16 s on 16 vCPUs (Intel Xeon).", "Our DFT code, DD-RSH-CAM single point (8 atoms, 54 k-points): 54 s on 16 vCPUs (Intel Xeon).", "Our DFT code, DD-RSH-CAM's screened stand-in single point with band energies (8 atoms, 54 k-points, bands at 2 k-points): 86 s on 16 vCPUs (Intel Xeon).", "Our DFT code, r²SCAN single point, 2 runs (8 atoms): 7 s (54 k-points) and 8 s (256 k-points) on 4 vCPUs (AMD EPYC).", "Our DFT code, r²SCAN single point with band energies, 3 runs (8 atoms, 54 k-points): from 7 s (bands at 6 k-points) to 11 s (bands at 4 k-points) on 4 vCPUs, summing to 26 s.", "Our DFT code, HSE06 single point with band energies (8 atoms, 54 k-points, bands at 2 k-points): 42 s on 16 vCPUs (AMD EPYC).", "Our DFT code, r²SCAN single point with band energies (8 atoms, 5×5×5 k-mesh, bands at 4 k-points): 6 s on 4 vCPUs (AMD EPYC).", "Our DFT code, r²SCAN DFPT Γ-point phonons, permittivity and Born charges with their ground state (8 atoms, 5×5×5 k-mesh, further k-points of its own for the field's response): 24 s on 16 vCPUs (AMD EPYC).", "pydefect, finite-size charge corrections, 12 runs: 2 to 3 s each on 4 vCPUs, summing to 33 s.", "Its runs, timed or not, include those on the perfect crystal, and the semilocal search for the defect's structures."]}}